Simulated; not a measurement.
{"material": "amorphous Sr₀.₆Hf₀.₄O₁.₄ on 4H-SiC", "family": "amorphous insulators on GaN and silicon carbide", "design": {"channel": "4H-SiC", "host": "Sr", "guest": "Hf", "share": 0.4, "nitrogen": 0}, "what": "one cell of amorphous Sr₀.₆Hf₀.₄O₁.₄", "formula": "Hf17Sr25O59", "method": "Quenched from the melt with the learned potential PET-MAD, which also gave the vibrations, and relaxed with its cell in r²SCAN (our DFT code). The gap with vibrations is from one snapshot, so its difference from the gap at rest is noisy. A gap is at Γ. It passes over one filled level for every 20 anions, and up to as many empty ones that are spread over fewer than ten atoms. The optical permittivity is from r²SCAN in VASP.", "check_against_measurements": {"summary": "Barriers for holes were compared with 18 photoemission values from three groups, mostly of simple oxides on GaN. A change of insulator within one group's values was 0.63 eV off, against 1.03 eV for predicting no change, but among the metal oxides alone it was hardly better than predicting no change. Barriers for electrons failed the same check (1.6 eV off, no better than no change), and oxynitrides, the interface's own dipole and the other properties are unchecked.", "properties": {"barrier for holes": {"bar": "missed, with an error in a change of 0.63 eV, where 0.5 was allowed and predicting no change gives 1.03", "least_change_taken_as_resolved": "0.65 eV"}}, "failed": {"barrier for electrons": "an error in a change of 1.63 eV, against a bar of 0.50 and 1.60 for predicting no change"}}, "known_limit": "Against 12 measured cases on GaN and SiC, ten of this method's conduction edges were within about 0.8 eV, as often high as low. MgO's was about 3 eV too low, and that of an oxide of Al and Ti 1.5 eV too high. So a change in the barrier for electrons between insulators was no better than predicting none.", "caveats": ["By our own rule, a cell is partly crystallised if its cations' strongest Bragg peak is over half a perfect crystal's. Glassy ones have 0.15 to 0.4 of it, and some lie between.", "The hybrid's gaps of these glasses can miss those of real films by about 2 eV either way. Silica's is 9.9 eV against a measured 8.9 (Afanas'ev and Stesmans, 2000), and MgO's barriers on GaN are 2.3 eV for holes and 0.1 for electrons, against a measured 1.2 and 2.8 (Supardan and colleagues, 2019)."], "quench_ps": 13.8, "partly_crystallised": false, "density_g_cm3": 6.143, "optical_permittivity_zz": 3.41, "gap_ev": {"r2scan": 3.545, "hse06": 4.491, "dielectric_dependent_pbe0": 5.605, "dielectric_dependent_pbe0_with_vibrations": 5.442}, "cations": {"Hf": {"anions_around": 5.412, "median_bond_angstrom": 2.055}, "Sr": {"anions_around": 6.16, "median_bond_angstrom": 2.552}}, "largest_force_left_ev_angstrom": 0.018, "structure_from_learned_potential": {"lattice_angstrom": [[11.876, 0.0, 0.0], [0.0, 11.876, 0.0], [0.0, 0.0, 11.876]], "sites_fractional": [["Hf", 0.3051, 0.7006, 0.7273], ["Hf", 0.9063, 0.47, 0.5959], ["O", 0.2894, 0.5744, 0.8464], ["Sr", 0.622, 0.8256, 0.8905], ["Sr", 0.9799, 0.7363, 0.7349], ["O", 0.811, 0.4758, 0.7539], ["O", 0.1716, 0.4293, 0.9884], ["Sr", 0.4427, 0.0992, 0.8054], ["O", 0.2585, 0.274, 0.5625], ["O", 0.9501, 0.4366, 0.4261], ["Hf", 0.2902, 0.6623, 0.2284], ["O", 0.1767, 0.799, 0.7104], ["O", 0.0595, 0.9054, 0.1816], ["Sr", 0.3716, 0.1955, 0.4097], ["Sr", 0.6109, 0.3322, 0.9011], ["Hf", 0.3523, 0.8344, 0.0141], ["Sr", 0.1366, 0.4494, 0.7696], ["Sr", 0.55, 0.5055, 0.1715], ["O", 0.0057, 0.1466, 0.3969], ["O", 0.974, 0.6803, 0.3544], ["Hf", 0.8761, 0.5835, 0.2546], ["O", 0.0317, 0.5681, 0.6375], ["O", 0.9231, 0.868, 0.5893], ["O", 0.5872, 0.9667, 0.7102], ["O", 0.0012, 0.2462, 0.1587], ["Sr", 0.1399, 0.5631, 0.463], ["O", 0.9214, 0.9095, 0.8635], ["O", 0.401, 0.788, 0.6099], ["Hf", 0.8294, 0.3003, 0.1439], ["O", 0.511, 0.8848, 0.0681], ["Sr", 0.2433, 0.9373, 0.5746], ["Sr", 0.7919, 0.9568, 0.7064], ["O", 0.4375, 0.4383, 0.0042], ["Sr", 0.4267, 0.3859, 0.6434], ["Sr", 0.8723, 0.2525, 0.7559], ["O", 0.6973, 0.3885, 0.089], ["O", 0.7106, 0.7352, 0.7283], ["O", 0.8056, 0.2739, 0.3153], ["O", 0.4344, 0.0111, 0.5019], ["Sr", 0.6647, 0.7646, 0.1613], ["Sr", 0.929, 0.0617, 0.2289], ["O", 0.522, 0.3052, 0.4616], ["O", 0.1235, 0.9471, 0.4229], ["O", 0.2681, 0.0729, 0.7236], ["Sr", 0.9814, 0.7954, 0.0329], ["Sr", 0.8503, 0.5196, 0.9695], ["O", 0.5907, 0.6415, 0.0164], ["O", 0.2954, 0.8395, 0.1725], ["O", 0.7166, 0.5904, 0.2964], ["Sr", 0.2243, 0.0417, 0.1474], ["Hf", 0.0661, 0.8269, 0.3244], ["O", 0.5597, 0.5206, 0.8079], ["Hf", 0.5221, 0.8957, 0.5768], ["Sr", 0.4306, 0.6344, 0.4687], ["O", 0.4041, 0.081, 0.2416], ["O", 0.9129, 0.9101, 0.3649], ["Sr", 0.4387, 0.8957, 0.3034], ["O", 0.4566, 0.6784, 0.2704], ["O", 0.4254, 0.7524, 0.8581], ["Hf", 0.05, 0.2368, 0.9937], ["O", 0.0741, 0.0658, 0.6283], ["O", 0.6053, 0.8357, 0.4486], ["O", 0.0074, 0.3215, 0.6173], ["O", 0.7859, 0.3325, 0.5624], ["O", 0.8987, 0.315, 0.9663], ["O", 0.2137, 0.2254, 0.0546], ["O", 0.8413, 0.1103, 0.5508], ["Hf", 0.6792, 0.5767, 0.6916], ["Sr", 0.637, 0.1816, 0.5692], ["Hf", 0.8413, 0.0311, 0.9686], ["Sr", 0.1357, 0.969, 0.8488], ["O", 0.2143, 0.7352, 0.3661], ["O", 0.3084, 0.985, 0.9654], ["O", 0.3445, 0.6462, 0.0565], ["O", 0.025, 0.6135, 0.9064], ["O", 0.2929, 0.3067, 0.7999], ["O", 0.1881, 0.7807, 0.9526], ["O", 0.8489, 0.6751, 0.122], ["O", 0.7636, 0.1029, 0.8455], ["O", 0.009, 0.0741, 0.0023], ["Hf", 0.9063, 0.2658, 0.4534], ["Hf", 0.4589, 0.5892, 0.927], ["Hf", 0.1694, 0.1987, 0.6782], ["Sr", 0.8, 0.7642, 0.4633], ["O", 0.2913, 0.5785, 0.6134], ["O", 0.0747, 0.2329, 0.8234], ["O", 0.4563, 0.2124, 0.9739], ["O", 0.7887, 0.5819, 0.5525], ["O", 0.9198, 0.4535, 0.164], ["O", 0.5529, 0.2516, 0.7288], ["Hf", 0.3217, 0.3173, 0.9618], ["Hf", 0.1764, 0.6109, 0.9831], ["O", 0.5655, 0.5405, 0.5745], ["Hf", 0.9753, 0.0072, 0.5026], ["Sr", 0.6726, 0.4358, 0.4317], ["Sr", 0.5462, 0.0882, 0.1038], ["Sr", 0.1235, 0.4137, 0.1953], ["O", 0.7604, 0.9035, 0.0374], ["O", 0.2755, 0.5115, 0.3052], ["O", 0.1328, 0.6243, 0.1459], ["O", 0.7808, 0.1387, 0.0989]]}, "structure_after_r2scan": {"lattice_angstrom": [[11.179, -0.126, 0.159], [-0.126, 12.086, 0.053], [0.159, 0.053, 12.345]], "sites_fractional": [["Hf", 0.3129, 0.7045, 0.7212], ["Hf", 0.9215, 0.4468, 0.5947], ["O", 0.2861, 0.5869, 0.8436], ["Sr", 0.6466, 0.8273, 0.8573], ["Sr", 0.9681, 0.7312, 0.7323], ["O", 0.8114, 0.4627, 0.7505], ["O", 0.1699, 0.4406, 0.9902], ["Sr", 0.4657, 0.0954, 0.812], ["O", 0.2548, 0.2651, 0.5713], ["O", 0.992, 0.4004, 0.4439], ["Hf", 0.2969, 0.6682, 0.2158], ["O", 0.1784, 0.8021, 0.7198], ["O", 0.0638, 0.9003, 0.1942], ["Sr", 0.3555, 0.194, 0.4126], ["Sr", 0.607, 0.3408, 0.9033], ["Hf", 0.3614, 0.8401, 0.0043], ["Sr", 0.1188, 0.469, 0.7838], ["Sr", 0.5304, 0.5056, 0.1679], ["O", 0.0177, 0.1367, 0.3795], ["O", 0.9746, 0.6744, 0.3542], ["Hf", 0.8719, 0.5911, 0.2469], ["O", 0.0358, 0.5685, 0.6297], ["O", 0.929, 0.876, 0.5939], ["O", 0.6211, 0.9683, 0.693], ["O", 0.9878, 0.2399, 0.1568], ["Sr", 0.1549, 0.5606, 0.4604], ["O", 0.89, 0.9058, 0.8764], ["O", 0.4093, 0.8041, 0.6114], ["Hf", 0.8155, 0.2996, 0.146], ["O", 0.535, 0.8912, 0.0212], ["Sr", 0.244, 0.9506, 0.5968], ["Sr", 0.8364, 0.0052, 0.7104], ["O", 0.4348, 0.4448, 0.9921], ["Sr", 0.4224, 0.3865, 0.6412], ["Sr", 0.8482, 0.2643, 0.7805], ["O", 0.6821, 0.3897, 0.0912], ["O", 0.7292, 0.7146, 0.711], ["O", 0.7928, 0.2717, 0.3132], ["O", 0.4463, 0.0212, 0.5047], ["Sr", 0.6474, 0.7677, 0.1479], ["Sr", 0.9036, 0.0435, 0.2293], ["O", 0.5125, 0.303, 0.4683], ["O", 0.1464, 0.9378, 0.4266], ["O", 0.269, 0.0803, 0.7389], ["Sr", 0.979, 0.806, 0.0425], ["Sr", 0.8298, 0.5279, 0.9798], ["O", 0.6133, 0.6361, 0.9955], ["O", 0.3123, 0.8436, 0.1607], ["O", 0.7067, 0.5791, 0.2972], ["Sr", 0.2175, 0.0432, 0.1428], ["Hf", 0.0711, 0.8233, 0.3299], ["O", 0.5527, 0.5165, 0.7967], ["Hf", 0.5395, 0.9052, 0.5691], ["Sr", 0.4572, 0.6556, 0.4599], ["O", 0.3948, 0.0784, 0.2456], ["O", 0.9152, 0.9, 0.3743], ["Sr", 0.3982, 0.9026, 0.3279], ["O", 0.4687, 0.6918, 0.2579], ["O", 0.4375, 0.7547, 0.8473], ["Hf", 0.0363, 0.2237, 0.9974], ["O", 0.0647, 0.076, 0.6217], ["O", 0.6041, 0.8225, 0.448], ["O", 0.0217, 0.329, 0.6768], ["O", 0.7989, 0.3158, 0.5565], ["O", 0.8911, 0.3204, 0.9726], ["O", 0.2059, 0.2313, 0.0508], ["O", 0.8356, 0.1019, 0.5178], ["Hf", 0.684, 0.5613, 0.6822], ["Sr", 0.6282, 0.1786, 0.5652], ["Hf", 0.8273, 0.0274, 0.9846], ["Sr", 0.136, 0.9733, 0.86], ["O", 0.2298, 0.734, 0.3566], ["O", 0.3146, 0.9915, 0.9702], ["O", 0.3545, 0.653, 0.0487], ["O", 0.0156, 0.6199, 0.908], ["O", 0.2638, 0.3166, 0.8015], ["O", 0.1871, 0.7877, 0.9571], ["O", 0.842, 0.6756, 0.1195], ["O", 0.732, 0.0964, 0.8709], ["O", 0.9999, 0.0601, 0.0268], ["Hf", 0.9032, 0.2492, 0.4325], ["Hf", 0.4661, 0.595, 0.917], ["Hf", 0.1599, 0.2049, 0.6929], ["Sr", 0.8066, 0.7517, 0.4832], ["O", 0.3026, 0.592, 0.6058], ["O", 0.0399, 0.1734, 0.8403], ["O", 0.4485, 0.22, 0.9643], ["O", 0.7995, 0.5559, 0.546], ["O", 0.9118, 0.4529, 0.1756], ["O", 0.5661, 0.2564, 0.7305], ["Hf", 0.3124, 0.326, 0.9536], ["Hf", 0.1728, 0.619, 0.9835], ["O", 0.5638, 0.5359, 0.5682], ["Hf", 0.9843, 0.0055, 0.4907], ["Sr", 0.6729, 0.429, 0.4315], ["Sr", 0.5322, 0.0881, 0.0923], ["Sr", 0.1246, 0.4117, 0.1863], ["O", 0.7887, 0.9155, 0.0952], ["O", 0.2944, 0.5124, 0.2769], ["O", 0.1272, 0.6298, 0.1424], ["O", 0.7587, 0.1438, 0.1028]]}, "run_times": ["r²SCAN and HSE06 on the channel's crystal in our DFT code (8 atoms): 8 s on 16 vCPUs (Intel Xeon).", "melt, quench and vibrations of the glass with PET-MAD, 6 runs (101 atoms): 1,459 to 1,551 s each on 4 vCPUs (AMD EPYC).", "r²SCAN relaxation of the glass in our DFT code, 6 runs (101 atoms): 190 to 636 s each on 16 vCPUs (AMD EPYC, Intel Xeon).", "levels of the glass in our DFT code, once with HSE06 and twice with dielectric-dependent PBE0, 6 runs (101 atoms): 449 to 887 s each on 16 vCPUs (AMD EPYC, Intel Xeon).", "melt and quench of the insulator on the channel with PET-MAD, 10 runs (276 atoms): 640 to 2,003 s each on 16 vCPUs (AMD EPYC, Intel Xeon).", "r²SCAN relaxation of the stack in our DFT code, 10 runs (372 atoms): 292 to 755 s each on 16 vCPUs (AMD EPYC, Intel Xeon)."]}